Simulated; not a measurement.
{"formula": "Sr3ZrV2O9", "space_group": "C2", "property": "band gap", "method": {"name": "HSE06, without phonons or spin–orbit coupling", "program": "dft", "known_error": "In our tests on seven magnetic oxides of Ti or V, HSE06's gap was 0.9 to 2.2 eV wider than the measured one."}, "notes": ["Whether the gap is direct is judged in the zone of the magnetic cell, which is twice as large as the crystal's primitive cell and folds its bands.", "HSE06 can hold up moments and open a false gap in a compound that is really a metal, as many with one d electron or a mixed valence are.", "The remaining notes are on the crystal's structure and ground state.", "r²SCAN+U can choose the wrong magnetic order, or give one to a crystal that really has none.", "A U can give moments to a compound with one d electron that really has none, as it does the metal SrVO₃, and VO₂, whose ions really pair.", "With a U, an order of the d orbitals can distort a crystal far more than it really does."], "values": {"band_gap_eV": 2.19, "gap_type": "indirect", "least_direct_gap_eV": 2.29, "sizes_of_the_largest_moments_within_atomic_spheres_μB": {"V": 0.75}}, "structure": {"cell": {"a": 9.733, "b": 5.561, "c": 6.856, "beta": 90.95}, "sites": [["Sr", "2a", 0, 0, 0], ["Sr", "4c", 0.1658, 0.4996, 0.327], ["Zr", "2b", 0, 0.9988, 0.5], ["V", "4c", 0.1665, 0.4971, 0.8409], ["O", "2a", 0, 0.5125, 0], ["O", "4c", 0.0868, 0.2521, 0.6805], ["O", "4c", 0.0898, 0.7326, 0.6737], ["O", "4c", 0.1701, 0.9962, 0.3249], ["O", "4c", 0.2499, 0.2827, 0.0049]], "relaxed_in": "r²SCAN+U (U = 1 eV on V)", "starting_structure": "a calculated one from the Alexandria database"}, "ground_state": {"method": "r²SCAN+U", "program": "dft", "energy_above_hull_meV_per_atom": 20, "band_gap_eV": 0.73, "magnetic_order": "antiferromagnetic"}, "notes_on_the_results": {"notes": ["The remaining notes are on the crystal's structure and ground state.", "The crystal's relaxation began in space group P-3m1 with 15 atoms in the primitive cell, and didn't keep that symmetry."]}, "run_times": {"this_property": ["HSE06 single point with band energies (30 atoms, 18 k-points, bands at 8 k-points, spin-polarised): 3.8 min on 16 vCPUs (AMD EPYC)."]}}